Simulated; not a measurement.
{"series": "The residual resistivity of metals with Pd on sites of the host, about 3 for each 100 of all the crystal's sites", "what_changes": "the host", "about": "These values are gathered from the members' own records, and the series may have further members that aren't given here. A pair of members is compared in the methods that have both. The methods disagree on it if two put it in opposite orders, each by more than any stated margin, and it's otherwise too close to tell if one is within that margin. Signs are counted likewise. A percentage is null where the mean size is within the margin. Agreement between methods doesn't show that they're right.", "quantities": [{"quantity": "the residual resistivity, in µΩ·cm", "methods_and_checks": ["The Kubo–Greenwood formula on plane-wave DFT in VASP, with our own extrapolation from an added scattering rate η to none, in three random supercells of about 200 sites, with their atoms at rest after relaxations by a learned potential and then PBEsol. The cells' scatter leaves a value unsure by several per cent or more, in all the methods alike, so close members' order is unsure. We didn't calculate whether a crystal would hold so much disorder. We compared about 680 of our results with about 3 defects for each 100 sites, in PBEsol, with the dilute limit by another method and program, which they needn't match exactly. In hosts with ample carriers, about 530 defects with no spin gave a median of 0.99 times that limit, with four fifths between 0.78 and 1.22 times, and all between 0.3 and 2.5. Another 70 weak scatterers, whose limit is under 5 µΩ·cm, gave 0.8 to 2.3 times, and 34 that were run with spin 0.2 to 1.9. In semimetals and other hosts with few carriers, 46 gave 0.1 to 3.3 times. That leaves out the cases that we call unresolved and ten whose guests lay in another place, and no larger amount was compared. The functionals share these errors, so their spread is no bound on them. This method narrowly passed its lab check on crystals. r²SCAN (or PBEsol, for three with moments) was off by a factor of 1.32 on average, where our limit for passing is 1.35, against the measured residual resistivities of 21 crystals with 2 to 26% of vacancies or solutes. It gave 0.6 to 1.3 times the measured value, but 3.5 times for one nitride whose perfect crystal is unstable. It put in the right order all ten pairs that differ only in amount, and whose measured values differ by over 20%. None had interstitials or exchanged atoms, and none was of NiAl, TiN, Ru, Mo, Rh or Ir."], "members": [{"member": "Al (fcc), with 2.9 for each 100 of all its sites", "r²SCAN": 5.5, "PBEsol": 5.3, "LDA": 5.2}, {"member": "Ir (fcc), with 2.9 for each 100 of all its sites", "note": "Spin–orbit coupling, which these values lack, raised the resistivity of a lone defect of their sort by 18% in our other runs.", "r²SCAN": 4.1, "PBEsol": 4.0, "LDA": 3.9}, {"member": "Mo (bcc), with 3.0 for each 100 of all its sites", "r²SCAN": 20.6, "PBEsol": 20.8, "LDA": 20.8}, {"member": "Ru (hcp), with 3.1 for each 100 of all its sites", "r²SCAN": 6.0, "PBEsol": 5.8, "LDA": 5.8}, {"member": "Ta (bcc), with 3.0 for each 100 of all its sites", "r²SCAN": 9.5, "PBEsol": 9.8, "LDA": 10.1}, {"member": "W (bcc), with 3.0 for each 100 of all its sites", "r²SCAN": 23.7, "PBEsol": 22.9, "LDA": 22.0}], "agreement": {"margin": 2.0, "all methods": {"on_each_member's_sign": {"agree": 6, "disagree": 0}, "on_each_pair's_order": {"agree": 11, "disagree": 0, "too_close_to_tell": 4}}, "PBEsol against r²SCAN": {"on_each_member's_sign": {"agree": 6, "disagree": 0}, "on_each_pair's_order": {"agree": 12, "disagree": 0, "too_close_to_tell": 3}, "mean_difference": -0.133, "mean_absolute_difference_as_percent_of_the_mean_size": 2.6, "mean_absolute_difference_in_changes_between_members_as_percent_of_their_mean_size": 4.6}, "LDA against r²SCAN": {"on_each_member's_sign": {"agree": 6, "disagree": 0}, "on_each_pair's_order": {"agree": 11, "disagree": 0, "too_close_to_tell": 4}, "mean_difference": -0.267, "mean_absolute_difference_as_percent_of_the_mean_size": 4.6, "mean_absolute_difference_in_changes_between_members_as_percent_of_their_mean_size": 8.9}}}]}